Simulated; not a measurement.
{"fragment": "HCN", "formula": "CHN", "face": "Rh(100)", "about": "Part of a network of reactions for the thermal atomic layer deposition of Rh on itself. The slab was cut from the crystal at rev-vdW-DF2's lattice (a = 3.811 Å), and is 7.6 Å thick, with its lowest 60% of atoms held. In rev-vdW-DF2 its surface energy is 14% above that of the lowest face that was tried, (111). In rev-vdW-DF2's tests of this slab with Cl, CO and an adatom, a finer k-mesh than the energies' moved an energy of adsorption by up to 0.01 eV (0.6%), a wider cell (where the site was the same) by 0.007 eV (0.4%), and more held layers by 0.02 eV (1.1%), where the percentages are of those energies' mean size.", "method": "Plane-wave PAW DFT. rev-vdW-DF2 made the structures and vibrations, from starts that learned potentials proposed, and r²SCAN+rVV10, optB88-vdW and RPBE are single points on those structures. optB88-vdW is close kin to rev-vdW-DF2, so their agreement shows little, and RPBE has no dispersion, so it binds large fragments too weakly. A star marks what is adsorbed. Each fragment is alone in its cell on a clean face, where a film that grows is crowded and rough. Energies are electronic, with no zero-point energy unless they say so. The slab is Rh80, with its lowest 48 atoms held, in a cell of 1.16 nm² by 22.5 Å, with a dipole correction. Its k-mesh is 2×2 shifted for structures and 3×3 for energies, which are extrapolated from a Gaussian smearing of 0.2 eV. Each energy had a search for lower electronic states. rev-vdW-DF2's also tested for a magnet, and the other methods have spin only where it found one. Free molecules and solids were relaxed in rev-vdW-DF2 too, in cells and meshes of their own, and each method has one cutoff for them and the slab. Atoms count as bonded within 1.22 times the sum of their covalent radii plus 0.1 Å, and hollows of different stacking aren't told apart. Wavenumbers are with the slab held still, so by the reduced mass the stretch of a bond to one of its atoms is too low, by up to about half where that atom is much the lighter.", "search": "The learned potential PET-MAD relaxed 40 starts, which were made by docking it at random sites. It then tried 16 changes to the lowest. Another learned potential relaxed 96 more starts. DFT relaxed 2 of the proposed structures.", "known_errors": ["Against 9 binding energies of H, O and small molecules on Ru, Rh and Ir, derived from measurements, the mean absolute error was 0.33 eV (29% of the mean size) in rev-vdW-DF2, 0.49 (43%) in r²SCAN+rVV10, 0.33 (29%) in optB88-vdW and 0.29 (25%) in RPBE. In rev-vdW-DF2, all of them were too strong. RPBE's error is mostly that of NH₃ and two alkanes, which it binds too weakly or not at all. In rev-vdW-DF2, 7 differences between them of over 0.2 eV (0.61 on average) were 25% off, and 100% had the right sign. So rev-vdW-DF2 missed our pass mark (0.2 eV and 25%, with differences under 50% off and 85% right in sign). Trends between faces are barely tested. No measured case had a halogen, a precursor or a large ligand, or was on Mo or a compound.", "A random 75 early fragments were searched again, about three times as hard and from another seed. In rev-vdW-DF2 that found a state over 0.1 eV lower (3% of a mean formation energy) in 6 of them, by at most 0.8 eV. The larger ones among them had had about 50 to 65 starts on PET-MAD, where later ones have 112."], "adsorption_energy_eV": {"reaction": "HCN(g) → HCN*", "rev-vdW-DF2": -2.2, "r²SCAN+rVV10": -2.47, "optB88-vdW": -2.07, "RPBE": -1.39, "range": "1.08 eV, 53% of their mean size (0.40 eV without RPBE)", "signs": "agree"}, "formation_energy_eV": {"reaction": "CH4(g) + NH3(g) → HCN* + 3 H2(g)", "rev-vdW-DF2": 1.01, "r²SCAN+rVV10": 1.12, "optB88-vdW": 1.02, "RPBE": 1.81, "range": "0.80 eV, 65% of their mean size (0.11 eV without RPBE)", "signs": "agree"}, "desorption": {"about": "Whole, by detailed balance with an ideal gas, assuming that every collision sticks with no barrier, on 15 sites a nm². It may react sooner. The adsorbate's atoms vibrate harmonically on a rigid slab, with imaginary modes and those under 50 cm⁻¹ raised to that, which understates the entropy of what is loosely bound.", "°C": [200, 300, 400], "rev-vdW-DF2_zero_point_change_on_adsorbing_eV": 0.04, "free_energy_of_adsorption_at_10_Pa_eV": {"rev-vdW-DF2": [-0.96, -0.7, -0.45], "r²SCAN+rVV10": [-1.23, -0.97, -0.72], "optB88-vdW": [-0.84, -0.58, -0.32], "RPBE": [-0.15, 0.1, 0.36]}, "log10_rate_constant_per_s": {"rev-vdW-DF2": [-6.0, -2.0, 0.8], "r²SCAN+rVV10": [-8.9, -4.4, -1.2], "optB88-vdW": [-4.7, -0.9, 1.7], "RPBE": [2.5, 5.1, 6.8], "range": [11.4, 9.5, 8.0], "range_without_RPBE": [4.2, 3.5, 2.9]}}, "in_rev-vdW-DF2": {"bonded": "C to 2 Rh; N to 2 Rh", "bonds_to_the_slab_Å": {"C1–Rh(s)": [2.07, 2.07], "N3–Rh(s)": [1.97, 1.97]}, "own_bonds_Å": {"C1–H2": 1.1, "C1–N3": 1.34}, "bader_charge_e": -0.56, "bader_charges_e": {"C1": 0.26, "H2": 0.1, "N3": -0.92}, "work_function_eV": {"clean": 5.37, "with_it": 5.24}, "d_band_centre_of_the_bonded_atoms_when_clean_eV": -1.69, "largest_move_of_a_slab_atom_Å": 0.12, "wavenumbers_cm-1": "243 323 396 417 492 625 1034 1146 2943", "structure_Å": "C1 0.00 0.00 1.46; H2 0.00 -0.46 2.47; N3 0.00 1.34 1.35; Rh(s) 1.34 -0.76 0.07; Rh(s) -1.34 -0.76 0.07; Rh(s) 1.39 1.99 0.11; Rh(s) -1.39 1.99 0.11"}, "run_times": ["a search for a fragment's poses with the learned potential PET-MAD (83 atoms): 128 s on 16 vCPUs (Intel Xeon).", "relaxations with a learned potential, and not DFT (83 atoms): 19 s on one shared H100.", "rev-vdW-DF2 relaxation of a slab, 3 runs (80 to 83 atoms): 67 to 202 s each on 16 vCPUs (AMD EPYC, Intel Xeon).", "rev-vdW-DF2 single point on a slab, with a search for lower electronic states, 3 runs (80 to 83 atoms): 26 to 531 s each on 16 vCPUs (AMD EPYC, Intel Xeon).", "r²SCAN+rVV10 single point on a slab, with a search for lower electronic states, 2 runs (80 to 83 atoms): 209 to 309 s each on 16 vCPUs (Intel Xeon).", "optB88-vdW single point on a slab, with a search for lower electronic states, 2 runs (80 to 83 atoms): 90 to 98 s each on 16 vCPUs (AMD EPYC, Intel Xeon).", "RPBE single point on a slab, with a search for lower electronic states, 2 runs (80 to 83 atoms): 40 to 41 s each on 16 vCPUs (AMD EPYC, Intel Xeon).", "rev-vdW-DF2 force constants of an adsorbate by finite differences in the DFT code (83 atoms): 439 s on 16 vCPUs (AMD EPYC)."]}